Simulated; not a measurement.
{"formula": "Gd10C4Cl17", "space_group": "P-1", "property": "effective masses", "method": {"name": "r²SCAN+rVV10 without spin–orbit coupling or phonons, as the bare bands' conductivity masses, averaged over each edge's carriers at 300 K", "program": "The DFT code and BoltzTraP2 26.3.1"}, "notes": ["A carrier's mass is the harmonic mean over directions.", "The distance to the next band is the least at one k-point, among the states within 0.1 eV of the edge.", "Spin–orbit coupling on its heavy atoms can change the masses markedly.", "The moments are held in their order, which a real crystal may have lost at 300 K. Another order, even of nearly the same energy, can halve or double a heavy mass.", "Values are capped at 50 mₑ. A heavier mass is only rough, and the interpolation's noise can make it far too light.", "The remaining notes are on the crystal's structure and ground state.", "r²SCAN+rVV10 can choose the wrong magnetic order, or give one to a crystal that really has none."], "caution": "Some of these results are doubtful; see the notes after them.", "values": {"electron_mass_mₑ": 3.6, "electron_masses_by_direction_mₑ": {"along a": 1.5, "at 6° from c": 5.9, "normal to the ac plane": "over 50"}, "electron_density_of_states_mass_mₑ": 4.3, "effective_density_of_conduction_states_at_300_K_per_cm3": 2.2e+20, "distance_to_the_next_conduction_band_of_its_spin_eV": 0.1, "hole_mass_mₑ": 26, "hole_masses_by_direction_mₑ": {"at 5° from [101]": 13, "at 14° from [1−1−1]": 44, "at 7° from [110]": "over 50"}, "hole_density_of_states_mass_mₑ": 9.0, "effective_density_of_valence_states_at_300_K_per_cm3": 6.8e+20, "distance_to_the_next_valence_band_of_its_spin_eV": 0.26}, "structure": {"cell": {"a": 8.486, "b": 9.148, "c": 11.427, "alpha": 104.58, "beta": 96.06, "gamma": 111.36}, "sites": [["Gd", "2i", 0.0758, 0.9195, 0.7667], ["Gd", "2i", 0.2008, 0.5895, 0.8062], ["Gd", "2i", 0.3485, 0.0144, 0.0616], ["Gd", "2i", 0.4063, 0.8667, 0.6343], ["Gd", "2i", 0.4938, 0.2866, 0.8419], ["C", "2i", 0.3237, 0.859, 0.8357], ["C", "2i", 0.3946, 0.029, 0.842], ["Cl", "1a", 0, 0, 0], ["Cl", "2i", 0.1079, 0.4048, 0.2535], ["Cl", "2i", 0.0971, 0.8458, 0.5318], ["Cl", "2i", 0.159, 0.2542, 0.7859], ["Cl", "2i", 0.1821, 0.677, 0.0573], ["Cl", "2i", 0.261, 0.0873, 0.2922], ["Cl", "2i", 0.2975, 0.5366, 0.5905], ["Cl", "2i", 0.4524, 0.367, 0.0904], ["Cl", "2i", 0.4658, 0.8117, 0.3907]], "relaxed_in": "r²SCAN+rVV10", "starting_structure": "a calculated one from the Open Quantum Materials Database"}, "ground_state": {"method": "r²SCAN+rVV10", "program": "dft", "energy_above_hull_meV_per_atom": 0, "magnetic_order": "antiferromagnetic"}, "notes_on_the_results": {"notes": ["Electrons: 1.54 mₑ along a, 5.90 at 6° from c and 120 normal to the ac plane, with a harmonic mean of 3.63. Their density-of-states mass, with all bands and valleys, is 4.27 mₑ. At the edge's own wavevector, the next band of its spin lies 0.33 eV higher. Among the states within 0.1 eV of the edge, that vertical distance falls to about 0.10 eV.", "Holes: 13.4 mₑ at 5° from [101], 44.3 at 14° from [1−1−1] and 59 at 7° from [110], with a harmonic mean of 26.3. Their density-of-states mass, with all bands and valleys, is 9.04 mₑ. At the edge's own wavevector, the next band of its spin lies 0.28 eV lower. Among the states within 0.1 eV of the edge, that vertical distance falls to about 0.26 eV.", "The magnetic cell is twice as large as the crystal's primitive cell. That folds the bands, so the next band can be the same one, brought from another wavevector.", "The remaining notes are on the crystal's structure and ground state.", "In rougher runs, whose k-points may differ, another magnetic order lies only 2.4 meV per Gd above the one that is given, and has a gap in r²SCAN+rVV10 that is about 0.3 eV narrower.", "At its size, the gap in r²SCAN+rVV10 is typically 20 to 40% too narrow, by our tests, and can be under half the real one."], "on_the_method": {"known_error": "We have no test on magnets or on bands as narrow as its electrons' and holes', whose masses depend strongly on the functional, and whose real carriers often hop as small polarons."}}, "run_times": {"this_property": ["r²SCAN+rVV10 single point with band energies, 8 runs (62 atoms, 32 k-points, spin-polarised): from 78 s (bands at 1 k-point) to 13 min (bands at 160 k-points) on 16 vCPUs (AMD EPYC), summing to 72 min.", "BoltzTraP2, band interpolation and Boltzmann transport (62 atoms, 18 bands, 303 irreducible k-points): 4 s on 4 vCPUs (AMD EPYC).", "Together these used 19 vCPU-hours."]}}